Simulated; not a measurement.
{"material": "amorphous Si₀.₈B₀.₂O₀.₇₆N₀.₇₆ on GaN", "family": "amorphous insulators on GaN and silicon carbide", "design": {"channel": "GaN", "host": "Si", "guest": "B", "share": 0.2, "nitrogen": 0.5}, "what": "one cell of amorphous Si₀.₈B₀.₂O₀.₇₆N₀.₇₆", "formula": "B10N38O38Si40", "method": "Quenched from the melt with the learned potential PET-MAD, which also gave the vibrations, and relaxed with its cell in r²SCAN (our DFT code). The gap with vibrations is from one snapshot, so its difference from the gap at rest is noisy. A gap is at Γ. It passes over one filled level for every 20 anions, and up to as many empty ones that are spread over fewer than ten atoms. The optical permittivity is from r²SCAN in VASP.", "check_against_measurements": {"summary": "Barriers for holes were compared with 18 photoemission values from three groups, mostly of simple oxides on GaN. A change of insulator within one group's values was 0.63 eV off, against 1.03 eV for predicting no change, but among the metal oxides alone it was hardly better than predicting no change. Barriers for electrons failed the same check (1.6 eV off, no better than no change), and oxynitrides, the interface's own dipole and the other properties are unchecked.", "properties": {"barrier for holes": {"bar": "missed, with an error in a change of 0.63 eV, where 0.5 was allowed and predicting no change gives 1.03", "least_change_taken_as_resolved": "0.65 eV"}}, "failed": {"barrier for electrons": "an error in a change of 1.63 eV, against a bar of 0.50 and 1.60 for predicting no change"}}, "known_limit": "Against 12 measured cases on GaN and SiC, ten of this method's conduction edges were within about 0.8 eV, as often high as low. MgO's was about 3 eV too low, and that of an oxide of Al and Ti 1.5 eV too high. So a change in the barrier for electrons between insulators was no better than predicting none.", "caveats": ["By our own rule, a cell is partly crystallised if its cations' strongest Bragg peak is over half a perfect crystal's. Glassy ones have 0.15 to 0.4 of it, and some lie between.", "The hybrid's gaps of these glasses can miss those of real films by about 2 eV either way. Silica's is 9.9 eV against a measured 8.9 (Afanas'ev and Stesmans, 2000), and MgO's barriers on GaN are 2.3 eV for holes and 0.1 for electrons, against a measured 1.2 and 2.8 (Supardan and colleagues, 2019)."], "quench_ps": 13.8, "partly_crystallised": false, "density_g_cm3": 2.29, "optical_permittivity_zz": 2.822, "gap_ev": {"r2scan": 3.625, "hse06": 4.524, "dielectric_dependent_pbe0": 6.207, "dielectric_dependent_pbe0_with_vibrations": 6.188}, "cations": {"B": {"anions_around": 2.7, "median_bond_angstrom": 1.443}, "Si": {"anions_around": 3.95, "median_bond_angstrom": 1.673}}, "largest_force_left_ev_angstrom": 0.044, "structure_from_learned_potential": {"lattice_angstrom": [[12.021, 0.0, 0.0], [0.0, 12.021, 0.0], [0.0, 0.0, 12.021]], "sites_fractional": [["B", 0.0412, 0.6031, 0.4028], ["Si", 0.9927, 0.1671, 0.2267], ["N", 0.5712, 0.3025, 0.4548], ["N", 0.4221, 0.4046, 0.0291], ["Si", 0.0391, 0.6324, 0.8223], ["B", 0.3043, 0.7536, 0.3883], ["O", 0.5276, 0.9233, 0.3636], ["Si", 0.8901, 0.501, 0.9646], ["Si", 0.5489, 0.2083, 0.5625], ["N", 0.99, 0.5435, 0.4872], ["N", 0.3543, 0.737, 0.809], ["N", 0.3394, 0.0261, 0.4518], ["Si", 0.7474, 0.7166, 0.4556], ["O", 0.1266, 0.1887, 0.2344], ["B", 0.6066, 0.4447, 0.2282], ["N", 0.9685, 0.9365, 0.6754], ["B", 0.925, 0.1765, 0.6861], ["N", 0.3746, 0.9858, 0.1986], ["Si", 0.3427, 0.8721, 0.783], ["O", 0.4237, 0.5514, 0.8214], ["N", 0.6988, 0.7982, 0.3479], ["N", 0.5808, 0.5556, 0.2686], ["Si", 0.0785, 0.0231, 0.6809], ["O", 0.9832, 0.5191, 0.0622], ["N", 0.6715, 0.6082, 0.7968], ["N", 0.0816, 0.6606, 0.3259], ["N", 0.5024, 0.1362, 0.3031], ["Si", 0.4579, 0.2961, 0.1011], ["Si", 0.4656, 0.0388, 0.406], ["O", 0.7336, 0.024, 0.3722], ["O", 0.0708, 0.8509, 0.1948], ["Si", 0.9791, 0.2801, 0.0298], ["O", 0.0338, 0.1552, 0.6843], ["N", 0.8013, 0.4453, 0.5746], ["O", 0.1333, 0.6773, 0.1078], ["B", 0.0394, 0.0785, 0.0413], ["Si", 0.1376, 0.7387, 0.2272], ["O", 0.9069, 0.916, 0.3139], ["N", 0.3391, 0.2119, 0.1391], ["Si", 0.7266, 0.5864, 0.2494], ["O", 0.7238, 0.2451, 0.3063], ["N", 0.1619, 0.0755, 0.0275], ["Si", 0.5699, 0.2575, 0.3215], ["Si", 0.6678, 0.133, 0.0421], ["Si", 0.339, 0.4969, 0.0848], ["O", 0.9189, 0.5882, 0.8669], ["O", 0.7489, 0.9934, 0.6523], ["Si", 0.4522, 0.6181, 0.279], ["O", 0.7399, 0.1013, 0.1582], ["Si", 0.7523, 0.1257, 0.6693], ["N", 0.7297, 0.4436, 0.2114], ["Si", 0.75, 0.7917, 0.0959], ["O", 0.8596, 0.8713, 0.1114], ["O", 0.7524, 0.5099, 0.9562], ["N", 0.2663, 0.7797, 0.2717], ["N", 0.387, 0.6621, 0.4036], ["Si", 0.8556, 0.4888, 0.4542], ["N", 0.5369, 0.3462, 0.2194], ["Si", 0.3913, 0.5847, 0.5225], ["O", 0.8341, 0.7965, 0.7256], ["B", 0.7713, 0.4221, 0.6732], ["N", 0.7349, 0.8099, 0.9499], ["N", 0.9092, 0.3602, 0.935], ["N", 0.7883, 0.5973, 0.3877], ["Si", 0.6455, 0.7314, 0.8751], ["B", 0.7174, 0.511, 0.8457], ["O", 0.1288, 0.5848, 0.9105], ["Si", 0.9575, 0.9174, 0.1895], ["Si", 0.7945, 0.3006, 0.8725], ["N", 0.8381, 0.1749, 0.7869], ["N", 0.8873, 0.9425, 0.8864], ["O", 0.3432, 0.9004, 0.6548], ["O", 0.7161, 0.2455, 0.9683], ["N", 0.2906, 0.5841, 0.6143], ["N", 0.9209, 0.2807, 0.1652], ["O", 0.3649, 0.5426, 0.2124], ["N", 0.5324, 0.1636, 0.0751], ["O", 0.6412, 0.1958, 0.6635], ["N", 0.7654, 0.6682, 0.1489], ["O", 0.49, 0.6378, 0.6337], ["N", 0.9897, 0.0481, 0.1461], ["O", 0.6816, 0.6796, 0.5664], ["Si", 0.7757, 0.1183, 0.2864], ["Si", 0.2135, 0.0221, 0.9092], ["N", 0.4809, 0.7511, 0.2241], ["Si", 0.2011, 0.1978, 0.1171], ["Si", 0.8212, 0.3465, 0.2514], ["Si", 0.8407, 0.892, 0.6272], ["O", 0.3394, 0.615, 0.0156], ["N", 0.7322, 0.0363, 0.9532], ["O", 0.2642, 0.8122, 0.4766], ["Si", 0.2813, 0.9379, 0.5337], ["Si", 0.5849, 0.8409, 0.2755], ["O", 0.5403, 0.0847, 0.5162], ["O", 0.3863, 0.8232, 0.06], ["O", 0.1146, 0.2836, 0.0472], ["O", 0.4531, 0.4699, 0.4847], ["N", 0.8257, 0.8342, 0.502], ["O", 0.1225, 0.0125, 0.8105], ["N", 0.6258, 0.8636, 0.1359], ["O", 0.1648, 0.9922, 0.5866], ["O", 0.0349, 0.7693, 0.8342], ["B", 0.7752, 0.9228, 0.9329], ["Si", 0.4341, 0.1048, 0.1757], ["O", 0.9053, 0.1392, 0.3257], ["N", 0.9667, 0.1468, 0.9698], ["Si", 0.9411, 0.8537, 0.7919], ["N", 0.7421, 0.4041, 0.7838], ["Si", 0.1145, 0.5622, 0.0441], ["O", 0.5984, 0.788, 0.7562], ["Si", 0.793, 0.9015, 0.3812], ["Si", 0.3559, 0.8538, 0.1915], ["Si", 0.4134, 0.6522, 0.9135], ["B", 0.4866, 0.3672, 0.5137], ["N", 0.5375, 0.705, 0.9652], ["N", 0.0503, 0.5921, 0.6926], ["O", 0.8576, 0.1745, 0.595], ["O", 0.8825, 0.3909, 0.3638], ["O", 0.4562, 0.3022, 0.6055], ["B", 0.0249, 0.566, 0.5947], ["N", 0.331, 0.9658, 0.8805], ["Si", 0.8625, 0.0797, 0.9037], ["O", 0.2033, 0.473, 0.0885], ["Si", 0.6149, 0.6745, 0.681], ["Si", 0.5157, 0.7839, 0.0815], ["Si", 0.3687, 0.6225, 0.7184]]}, "structure_after_r2scan": {"lattice_angstrom": [[11.891, 0.192, -0.053], [0.192, 12.048, -0.177], [-0.053, -0.177, 12.009]], "sites_fractional": [["B", 0.0365, 0.6199, 0.4139], ["Si", 0.9946, 0.1624, 0.2279], ["N", 0.5718, 0.3057, 0.4568], ["N", 0.4317, 0.4024, 0.0241], ["Si", 0.0365, 0.6182, 0.8264], ["B", 0.304, 0.7617, 0.3893], ["O", 0.5268, 0.9279, 0.3648], ["Si", 0.884, 0.4977, 0.9681], ["Si", 0.5492, 0.2152, 0.5632], ["N", 0.9887, 0.5511, 0.491], ["N", 0.35, 0.7446, 0.8059], ["N", 0.3368, 0.0344, 0.454], ["Si", 0.7475, 0.7212, 0.4514], ["O", 0.128, 0.1868, 0.2364], ["B", 0.6064, 0.4453, 0.2262], ["N", 0.9746, 0.9281, 0.6777], ["B", 0.9289, 0.1713, 0.6972], ["N", 0.3751, 0.9903, 0.1995], ["Si", 0.3591, 0.8794, 0.7788], ["O", 0.4179, 0.5555, 0.8116], ["N", 0.6999, 0.8015, 0.3432], ["N", 0.5806, 0.5588, 0.2635], ["Si", 0.0835, 0.0133, 0.6935], ["O", 0.9802, 0.5114, 0.0661], ["N", 0.6704, 0.6095, 0.7901], ["N", 0.0736, 0.6851, 0.3438], ["N", 0.5024, 0.1399, 0.3047], ["Si", 0.4581, 0.2959, 0.101], ["Si", 0.4632, 0.0456, 0.4064], ["O", 0.7363, 0.026, 0.3698], ["O", 0.0688, 0.8426, 0.1751], ["Si", 0.9753, 0.2746, 0.0309], ["O", 0.0379, 0.1454, 0.7052], ["N", 0.8013, 0.4491, 0.5739], ["O", 0.1345, 0.6545, 0.1301], ["B", 0.0426, 0.0727, 0.0412], ["Si", 0.1338, 0.7401, 0.2345], ["O", 0.912, 0.9139, 0.3109], ["N", 0.3385, 0.2169, 0.1402], ["Si", 0.7266, 0.586, 0.2447], ["O", 0.7259, 0.2472, 0.3098], ["N", 0.1672, 0.0745, 0.0299], ["Si", 0.5704, 0.2603, 0.3225], ["Si", 0.667, 0.1323, 0.0416], ["Si", 0.3428, 0.496, 0.0767], ["O", 0.9151, 0.5804, 0.8706], ["O", 0.753, 0.9953, 0.6467], ["Si", 0.4505, 0.6232, 0.2734], ["O", 0.7415, 0.1028, 0.1579], ["Si", 0.7563, 0.1268, 0.6682], ["N", 0.7307, 0.442, 0.2093], ["Si", 0.7465, 0.7895, 0.0936], ["O", 0.8525, 0.872, 0.1112], ["O", 0.7448, 0.5116, 0.9531], ["N", 0.2609, 0.7905, 0.2757], ["N", 0.3862, 0.667, 0.399], ["Si", 0.8563, 0.4925, 0.4549], ["N", 0.537, 0.3478, 0.221], ["Si", 0.3871, 0.5903, 0.5155], ["O", 0.8344, 0.7954, 0.7185], ["B", 0.772, 0.4205, 0.6708], ["N", 0.7332, 0.8078, 0.9477], ["N", 0.902, 0.3555, 0.9394], ["N", 0.7874, 0.5984, 0.3847], ["Si", 0.6416, 0.7321, 0.8728], ["B", 0.7143, 0.5114, 0.8409], ["O", 0.1255, 0.5792, 0.9201], ["Si", 0.9565, 0.9157, 0.1843], ["Si", 0.7878, 0.2984, 0.8735], ["N", 0.836, 0.1704, 0.7916], ["N", 0.888, 0.9358, 0.8872], ["O", 0.3683, 0.9059, 0.6512], ["O", 0.7103, 0.2438, 0.9679], ["N", 0.2844, 0.5969, 0.6057], ["N", 0.9195, 0.2746, 0.167], ["O", 0.3644, 0.548, 0.2044], ["N", 0.5308, 0.1618, 0.0764], ["O", 0.6451, 0.2021, 0.6617], ["N", 0.7655, 0.6661, 0.1451], ["O", 0.4878, 0.6412, 0.628], ["N", 0.9927, 0.0435, 0.145], ["O", 0.6786, 0.6912, 0.5616], ["Si", 0.7783, 0.119, 0.2868], ["Si", 0.2244, 0.018, 0.9139], ["N", 0.4766, 0.7558, 0.222], ["Si", 0.2006, 0.1973, 0.1191], ["Si", 0.8225, 0.3449, 0.2535], ["Si", 0.8459, 0.8904, 0.6238], ["O", 0.3367, 0.6124, 0.0079], ["N", 0.7298, 0.0332, 0.9523], ["O", 0.2689, 0.8205, 0.4807], ["Si", 0.291, 0.9448, 0.5378], ["Si", 0.5823, 0.8447, 0.273], ["O", 0.5393, 0.0911, 0.5173], ["O", 0.3744, 0.8239, 0.0603], ["O", 0.111, 0.281, 0.05], ["O", 0.4464, 0.472, 0.4789], ["N", 0.8306, 0.8342, 0.4965], ["O", 0.1278, 0.9907, 0.8218], ["N", 0.6201, 0.8636, 0.1335], ["O", 0.1756, 0.9922, 0.6015], ["O", 0.0328, 0.7546, 0.8298], ["B", 0.7751, 0.9186, 0.9329], ["Si", 0.4338, 0.1074, 0.1769], ["O", 0.9092, 0.1376, 0.3277], ["N", 0.9672, 0.1399, 0.9709], ["Si", 0.9427, 0.8461, 0.7901], ["N", 0.7402, 0.4019, 0.7807], ["Si", 0.1126, 0.5501, 0.0506], ["O", 0.5921, 0.791, 0.7561], ["Si", 0.7967, 0.9017, 0.377], ["Si", 0.3488, 0.8598, 0.1931], ["Si", 0.4079, 0.6551, 0.9084], ["B", 0.4838, 0.3722, 0.5131], ["N", 0.5327, 0.7075, 0.9614], ["N", 0.0566, 0.5616, 0.7018], ["O", 0.8661, 0.1728, 0.6011], ["O", 0.8854, 0.3909, 0.3655], ["O", 0.454, 0.3111, 0.6057], ["B", 0.0276, 0.5555, 0.6004], ["N", 0.3489, 0.9773, 0.8759], ["Si", 0.8608, 0.0742, 0.9055], ["O", 0.2101, 0.4606, 0.0805], ["Si", 0.6132, 0.6782, 0.6758], ["Si", 0.5081, 0.7869, 0.0793], ["Si", 0.3645, 0.6307, 0.7112]]}, "run_times": ["r²SCAN and HSE06 on the channel's crystal in our DFT code (4 atoms): 11 s on 16 vCPUs (Intel Xeon).", "melt, quench and vibrations of the glass with PET-MAD, 6 runs (126 atoms): 1,776 to 2,958 s each on 4 vCPUs (AMD EPYC).", "r²SCAN relaxation of the glass in our DFT code, with no result, 2 runs: 561 to 860 s each on 16 vCPUs (Intel Xeon).", "r²SCAN relaxation of the glass in our DFT code, 4 runs (126 atoms): 161 to 242 s each on 16 vCPUs (Intel Xeon).", "levels of the glass in our DFT code, once with HSE06 and twice with dielectric-dependent PBE0, 4 runs (126 atoms): 250 to 568 s each on 16 vCPUs (Intel Xeon).", "melt and quench of the insulator on the channel with PET-MAD, 10 runs (314 atoms): 845 to 1,310 s each on 16 vCPUs (AMD EPYC, Intel Xeon).", "r²SCAN relaxation of the stack in our DFT code, 10 runs (404 atoms): 379 to 2,230 s each on 16 vCPUs (Intel Xeon)."]}